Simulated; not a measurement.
{"property": "adsorption energy", "adsorbate": "PH3", "adsorbate_name": "phosphine", "adsorbate_formula": "H3P", "surface": "bare Re(0001)", "series": ["Adsorption of the hydrides of Si, P, S and Cl on bare Re(0001), changing the element", "Adsorption of PH3 on the close-packed faces of bare metals, changing the metal"], "definition": "The energy of the slab with one adsorbate, less those of the relaxed clean slab and the free adsorbate, so that a negative one means binding. It has no zero-point, thermal or spin–orbit term.", "method": "Plane-wave PAW DFT, with a dipole correction and Gaussian smearing of 0.2 eV, extrapolated to none. r²SCAN+rVV10 relaxed the slabs at a cutoff of 570 eV with a shifted 2×2 mesh, and their energies are single points with a Γ-centred 3×3 mesh. rev-vdW-DF2, vdW-DF2 and RPBE each relaxed the lowest structure and its references again, with no search of its own (so a looser form may be lower in it) and with the slab scaled to its own lattice, at 510 eV (570 for vdW-DF2). The free adsorbate is in a box, at Γ with 0.01 eV of smearing. The DFT code's cutoffs are the middle of a smooth edge, and its single points have its search for lower electronic states. The slab's runs have no spin.", "slab": "The slab was cut from the bulk crystal, with 4 atomic layers. The lowest 2 are held at the bulk's places. Its cell has 64 Re, and one adsorbate on one side, which is 0.95 per nm².", "search": "The learned potential PET-MAD with D3 and another learned potential proposed poses from 208 starts and 48 further moves. DFT took a few steps in 13 trials, and went on to relax 3. The search was for the whole molecule, and didn't look for its reactions, whose products may lie much lower. Starts were put in contact, so a barrier may lie between the gas and a structure here.", "known_errors": "Against 16 measured energies of NH₃ and small organic molecules on Cu, Ag, Au and Pt, r²SCAN+rVV10 failed our check. It missed them by 0.22 eV on average (31% of their mean), always binding too strongly, and changes between like cases by 0.22 eV (42%). The other methods' errors in the energies were 11% in rev-vdW-DF2, 34% in vdW-DF2 and 55% in RPBE (4 cases). None of those adsorbates had P. Against the RPA on its own structures, on Cu, Ru, Mo and TiN, r²SCAN+rVV10 bound molecules more strongly by 0.42 eV on average (44%, in 38 cases), and atoms and radicals by 0.45 eV (12%, in 17). rev-vdW-DF2 did so by 21% and 13%. In 70 random cases, two searches that were at least as thorough as this one differed by over 0.05 eV in five (by up to 1.2 eV, or about 50%), and in a sixth only one of them found a minimum with the molecule whole. So a lower structure is missed in a few per cent or more. In 25 cases, 1.3 to 2 times the area moved the energy by 0.02 eV on average (1%), and 0.19 at most. On ten metallic faces two more held layers moved CO's and O's energies by 0.06 eV on average (2%), and by 0.13 at most.", "adsorption_energy_eV": {"r²SCAN+rVV10": -1.69, "rev-vdW-DF2": -1.48, "vdW-DF2": -0.99, "RPBE": -0.99}, "agreement": "The 4 functionals agree on the sign. They span 0.70 eV, or 41% of r²SCAN+rVV10's value.", "lower_product_from_another_start": {"about": "So in r²SCAN+rVV10 the whole adsorbate is at best metastable. The barrier to this wasn't calculated and may be high, and other products may lie lower.", "binding": "It is split into HP (bonded to the surface's Re) and 2 × H (bonded to the surface's Re). Within the adsorbate 2 P–H bonds opened.", "energy_from_the_same_zero_eV": {"r²SCAN+rVV10": -3.81, "rev-vdW-DF2": -3.38, "vdW-DF2": -2.08, "RPBE": -2.68}}, "log10_of_the_desorption_rate_per_s": {"about": "Only an estimate, which takes the binding energy for the barrier. Its prefactor of 1e15 per second is assumed, and could be off by two or three powers of ten. Each 0.1 eV of error in the energy is about another, and r²SCAN+rVV10 mostly binds too strongly, so the true rate is probably higher, and may lie outside the range. A reaction may come first.", "150 °C": {"r²SCAN+rVV10": -5, "range_over_the_functionals": [-5, 3]}, "300 °C": {"r²SCAN+rVV10": 0, "range_over_the_functionals": [0, 6]}}, "in_r²SCAN+rVV10": {"geometry": {"about": "A bond here is a distance within 0.4 Å of the sum of two covalent radii, or 0.3 Å with H.", "binding": "Its P is bonded to 1 Re of the surface.", "bonds_to_the_surface": {"adsorbate P (which had bonds to 3 H) to surface Re": {"ang": [2.39], "bond_index_ICOBI": [0.56]}}, "height_of_its_lowest_P_over_the_outermost_Re_ang": 2.49, "its_most_changed_bonds_free_and_adsorbed_ang": {"P–H": [[1.419, 1.415], [1.419, 1.416], [1.419, 1.416]]}, "angles_free_and_adsorbed_deg": {"at its bonded P": [[92.8, 92.8, 92.8], [97.2, 97.2, 97.2]]}, "largest_move_in_the_slab_but_for_H_ang": {"Re": 0.11}, "shortest_distance_to_its_periodic_images_ang": 8.88}, "parts_of_the_energy_eV": {"straining_the_slab": 0.09, "straining_the_adsorbate": 0.03, "joining_the_two_in_those_shapes": -1.81}, "rVV10's_term_within_the_whole_eV": -0.25, "bader_charges_e": {"net_on_the_adsorbate's_atoms": 0.06, "at_its_closest_bonds_before_and_after": {"adsorbate P (which had bonds to 3 H)": [1.52, 1.61], "surface Re": [-0.08, -0.04]}}, "dipole_of_the_free_adsorbate_debye": 0.64, "work_function_clean_and_covered_eV": [5.11, 4.52], "d_band_centre_of_the_clean_site_from_the_fermi_level_eV": {"Re": -0.39}, "vibrations": {"about": "Harmonic and unscaled. The slab is fixed but for atoms bonded to the adsorbate (unless 6.5 or more times as heavy as their partner), so some modes are partly the slab's. The zero-point change is with all of it fixed. The adsorbed list has only modes with over 12% of their kinetic energy on the adsorbate. Modes against the surface are rough, and those under 100 cm⁻¹ aren't listed.", "free_per_cm": [2404, 2403, 2392, 1132, 1132, 1000], "adsorbed_per_cm": [2387, 2381, 2379, 1106, 1105, 1023, 544, 544, 313, 122, 106], "change_of_zero_point_energy_on_adsorption_eV": 0.09}, "structure": {"about": "In Å, from the slab's nearest atom, with z along the outward normal.", "cell_ang": [[11.006, 0.0, 0.0], [-5.503, 9.532, 0.0], [0.0, 0.0, 24.0]], "adsorbate": ["P 0.01 -0.01 2.39", "H 1.08 -0.60 3.09", "H -0.01 1.22 3.10", "H -1.04 -0.64 3.10"], "nearest_atoms_of_the_slab": ["Re 0.00 0.00 0.00", "Re 2.77 0.00 -0.12", "Re -1.38 -2.40 -0.12", "Re -1.38 2.39 -0.12", "Re 1.38 -2.40 -0.12", "Re 1.39 2.39 -0.12", "Re -2.76 0.00 -0.12", "Re 4.13 -2.39 -0.11", "Re 0.00 4.76 -0.11", "Re -4.12 -2.39 -0.11"]}}, "as_the_other_functionals_relaxed_it": {"rev-vdW-DF2": {"lattice_longer_by_percent": 0.5, "bond_from_its_P_to_Re_ang": 2.41}, "vdW-DF2": {"lattice_longer_by_percent": 3.0, "bond_from_its_P_to_Re_ang": 2.49}, "RPBE": {"lattice_longer_by_percent": 1.2, "bond_from_its_P_to_Re_ang": 2.42}}, "orbital_levels_from_the_vacuum_eV": {"about": "An empty level within 1.2 eV of the vacuum is left out.", "r²SCAN+rVV10": {"free_adsorbate": {"highest_filled": -6.95}}}, "runs_below": "They are those on the slab with its adsorbate, and any that ran out of memory. The references' had like inputs, and are left out with their warnings. The first steps were stopped after six on purpose, which the DFT code can call a failure.", "run_times": ["relaxations with a learned potential, and not DFT (68 atoms): 10 s on one shared H100.", "search for poses with the learned potential PET-MAD-S 1.6.0 and D3 (68 atoms): 619 s on 16 vCPUs (AMD EPYC).", "r²SCAN+rVV10 first steps from several poses in the DFT code, 5 runs (68 atoms): 202 to 1,349 s each on 8 vCPUs (AMD EPYC, Intel Xeon).", "r²SCAN+rVV10 relaxation, 2 runs (68 atoms): 206 to 276 s each on 8 vCPUs (Intel Xeon).", "r²SCAN+rVV10 forces at displaced structures, for vibrations, in the DFT code (68 atoms): 1,875 s on 8 vCPUs (Intel Xeon).", "r²SCAN+rVV10 single point, 2 runs (68 atoms): 253 to 560 s each on 8 vCPUs (AMD EPYC).", "rev-vdW-DF2 relaxation, 2 runs (68 atoms): 84 to 271 s each on 8 vCPUs (AMD EPYC, Intel Xeon).", "rev-vdW-DF2 single point, 2 runs (68 atoms): 79 to 127 s each on 8 vCPUs (AMD EPYC, Intel Xeon).", "vdW-DF2 relaxation, 2 runs (68 atoms): 196 to 199 s each on 8 vCPUs (Intel Xeon).", "vdW-DF2 single point, 2 runs (68 atoms): 76 to 196 s each on 8 vCPUs (AMD EPYC, Intel Xeon).", "RPBE relaxation, 2 runs (68 atoms): 127 s each on 8 vCPUs (Intel Xeon).", "RPBE single point, 2 runs (68 atoms): 79 to 114 s each on 8 vCPUs (Intel Xeon)."]}